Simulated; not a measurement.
{"film": "amorphous Sc₂O₃", "gas": "He", "method": "Plane-wave PAW DFT in VASP 6.6.1, at Γ, in fixed periodic cells with one neutral molecule or atom of the gas. The learned potential PET-MAD-S 1.6, with D3, proposed the sites and paths, and chose the optimiser's steps. Any structure here was then relaxed on r²SCAN+rVV10's own forces, with a cutoff of 400 eV and VASP's standard PAW datasets for most non-metals. Those settings also gave the vibrations, and leave multiple bonds such as N₂'s about 1% too long. Energies are single points at those structures, with more accurate datasets and a cutoff of 600 eV, in r²SCAN+rVV10, rev-vdW-DF2, PBE0-D3(BJ) and r²SCAN. The last lacks long-range dispersion, and any of them may prefer another site or path than the first's. Spin is assumed to be absent. Energies have no zero-point or thermal term, unless they say so.", "cells": "The film is modelled by 6 periodic cells, with no surface, which were chosen from 11 for a low energy and a wide gap. First the learned potential PET-MAD-S 1.6 quenched them from the melt at a median of about 300 K/ps, with springs to keep hot anions from pairing. r²SCAN, in an earlier build of our DFT code, then aged each by keeping whichever of over 100 local disturbances lowered it, and r²SCAN+rVV10 relaxed it to zero stress. This case tried 5 of them, with their atoms relaxed again in VASP.", "check_against_measurements": "This case has no verdict of its own. r²SCAN+rVV10's medians, with zero-point energy, were compared with measurements by marks that were set beforehand. For He, Ne, H₂, O₂, Ar and N₂ in plain, melt-quenched amorphous SiO₂ they're 0.07 eV from silica glass's heats of solution on average, and five bind too strongly. That passes the mark of 0.1 eV, but is 64% of their mean size, so it shows little more than that they're small. SiO₂ of ordinary density that was built by bond switching does the same.", "known_errors": "These are in r²SCAN+rVV10, with percentages of the values' mean size. A case's cells scatter by 0.12 eV (33%) on average, as a standard deviation, so a median of five is itself rough. In cells of 22 films, nearly all of light elements, eight k-points, relaxing at the final settings, or single points in a second code (our DFT code) each moved the value by at most 0.006 eV (under 2%) on average, as did eight copies of the cell with one molecule, in the learned potential. A harder search from another seed found a site more than 0.05 eV lower in 1 of 30 cells, by 0.38 eV (57% of that one).", "film_alone": {"atoms_in_a_cell": {"O": 63, "Sc": 42}, "density_g_per_cm3": 3.84, "median_gap_at_Γ_eV": {"r²SCAN+rVV10": 4.22, "rev-vdW-DF2": 3.73, "PBE0-D3(BJ)": 6.22, "r²SCAN": 4.23}}, "definitions": "A cell's energy of solution is that of moving one molecule or atom from the vacuum to the lowest site found in that cell, and is negative where it binds. The gas has to stay whole, with no new covalent bond, though it may bind to a metal's ion, and H₂O, NH₃, HF and H₂ to any cation. The potential relaxed it from dozens of starts in each cell, and r²SCAN+rVV10 from the lowest few of those. A real film also has rare sites that cells so small lack, which could hold the first of a gas more tightly. The gas's vibrations are harmonic, with the film held. One whose force constant is negative or under 0.05 eV/Å² is listed as soft, and is raised to that wherever it's used. The film's strain energy is that of its atoms as they stand, with the gas taken away, minus the relaxed film's. Two of the film's atoms count as bonded up to 0.33 Å beyond their covalent radii's sum, but not a metal to a metal, Si or Ge, nor two cations that only share an edge. A bond is listed as broken or made only if their distance also changes by more than 0.5 Å.", "cells_with_a_value": 5, "median_energy_of_solution_eV": {"r²SCAN+rVV10": 0.46, "rev-vdW-DF2": 0.51, "PBE0-D3(BJ)": 0.48, "r²SCAN": 0.53}, "methods_with_dispersion_agree": {"on_the_sign": true, "spread_eV": 0.05, "as_a_percent_of_r²SCAN+rVV10's": 11}, "r²SCAN+rVV10's_median_with_the_gas's_zero-point_energy_eV": 0.52, "by_cell": {"cell 1": {"energy_above_the_free_gas_eV": {"r²SCAN+rVV10": 0.61, "rev-vdW-DF2": 0.68, "PBE0-D3(BJ)": 0.61, "r²SCAN": 0.68}, "r²SCAN+rVV10": {"zero-point_energy_above_the_free_gas's_eV": 0.08, "gas's_wavenumbers_per_cm": [290, 460, 480], "nearest_contacts_Å": "He···O 2.31, He···O 2.34, He···Sc 2.36, He···O 2.37, He···O 2.41, He···O 2.50", "gas's_Bader_charge": -0.05, "from_its_centre_to_the_untouched_film's_nearest_atom_Å": 2.19, "film's_largest_move_Å": "O 0.16", "film's_strain_energy_eV": 0.05, "film's_bonds_changed": "none", "film's_atoms_within_4_Å_of_that_centre": "O 1.10 0.87 -1.84; O 0.41 1.65 1.61; Sc -0.05 -0.94 -2.16; O -1.69 -1.53 -0.64; O -0.22 -1.32 2.00; O -2.06 1.27 0.64; Sc 1.80 1.75 0.05; O 0.99 -2.12 -0.94; Sc -0.42 -2.66 0.48; O -1.52 0.55 -2.27; O 2.67 -0.10 0.91; Sc -1.62 0.26 2.33; Sc 1.21 0.01 2.62; Sc -2.86 0.23 -0.87; Sc -0.95 3.04 0.71; Sc 2.68 -2.13 0.30; Sc -0.41 2.15 -2.77; O 0.91 3.54 -0.41; O 1.38 -3.34 1.45; O -1.53 3.40 -1.34"}}, "cell 2": {"energy_above_the_free_gas_eV": {"r²SCAN+rVV10": 0.46, "rev-vdW-DF2": 0.51, "PBE0-D3(BJ)": 0.48, "r²SCAN": 0.53}, "r²SCAN+rVV10": {"zero-point_energy_above_the_free_gas's_eV": 0.06, "gas's_wavenumbers_per_cm": [200, 310, 490], "nearest_contacts_Å": "He···Sc 2.29, He···O 2.32, He···O 2.39, He···O 2.43, He···O 2.53, He···O 2.61", "gas's_Bader_charge": -0.04, "from_its_centre_to_the_untouched_film's_nearest_atom_Å": 2.06, "film's_largest_move_Å": "O 0.28", "film's_strain_energy_eV": 0.08, "film's_bonds_changed": "none", "film's_atoms_within_4_Å_of_that_centre": "Sc -0.30 1.89 -1.25; O -0.19 -1.31 1.91; O 1.17 2.06 0.33; O 0.99 0.57 -2.15; O -1.97 0.70 -1.43; O -0.26 -2.36 -1.07; Sc -1.41 -2.13 0.60; O -2.49 -0.12 1.17; Sc 1.80 -1.34 1.97; Sc 0.98 -1.30 -2.58; O 3.07 -0.56 0.46; O -1.39 2.79 0.52; O 1.80 0.60 2.57; Sc 2.94 1.31 0.98; Sc -1.59 -0.14 2.97; Sc -2.96 1.61 0.19; Sc 0.25 2.65 2.10; O 2.43 -2.33 -1.54; O -3.08 -2.11 -0.60; Sc -3.22 -0.64 -2.06; O -1.11 1.72 3.31"}}, "cell 3": {"energy_above_the_free_gas_eV": {"r²SCAN+rVV10": 0.23, "rev-vdW-DF2": 0.28, "PBE0-D3(BJ)": 0.23, "r²SCAN": 0.29}, "r²SCAN+rVV10": {"zero-point_energy_above_the_free_gas's_eV": 0.05, "gas's_wavenumbers_per_cm": [120, 310, 370], "nearest_contacts_Å": "He···Sc 2.49, He···O 2.52, He···O 2.54, He···O 2.55, He···Sc 2.57, He···O 2.71", "gas's_Bader_charge": -0.04, "from_its_centre_to_the_untouched_film's_nearest_atom_Å": 2.48, "film's_largest_move_Å": "O 0.04", "film's_strain_energy_eV": 0.01, "film's_bonds_changed": "none", "film's_atoms_within_4_Å_of_that_centre": "Sc 2.41 0.56 0.27; O -0.44 -1.02 -2.27; O -1.72 1.87 -0.08; O 1.59 -0.41 1.95; Sc -1.99 0.32 -1.60; O 2.29 -1.39 -0.40; O -2.63 -0.73 0.06; O 1.31 2.09 1.17; O -1.29 0.25 2.55; Sc 0.48 1.15 2.81; Sc 1.43 -2.49 1.31; Sc 1.21 -2.22 -1.94; Sc -2.03 -1.61 1.87; Sc -0.31 3.16 0.56; O -0.22 -2.36 2.45; O -0.87 1.52 -2.97; Sc -2.91 1.36 1.72; O 0.71 -3.63 -0.40; O 2.76 2.12 -1.34; O 2.08 -0.59 -3.19; Sc 0.37 0.27 -3.97"}}, "cell 4": {"energy_above_the_free_gas_eV": {"r²SCAN+rVV10": 0.26, "rev-vdW-DF2": 0.28, "PBE0-D3(BJ)": 0.3, "r²SCAN": 0.33}, "r²SCAN+rVV10": {"zero-point_energy_above_the_free_gas's_eV": 0.05, "gas's_wavenumbers_per_cm": [180, 200, 360], "nearest_contacts_Å": "He···O 2.51, He···O 2.56, He···O 2.67, He···O 2.73, He···O 2.77, He···Sc 2.80", "gas's_Bader_charge": -0.04, "from_its_centre_to_the_untouched_film's_nearest_atom_Å": 2.08, "film's_largest_move_Å": "O 0.98", "film's_strain_energy_eV": 0.1, "part_of_that_which_stays_once_the_film_is_relaxed_without_the_gas_eV": 0.08, "film's_bonds_changed": {"broken": {"Sc–O": 1}, "made": {"Sc–O": 2}}, "film's_atoms_within_4_Å_of_that_centre": "O -1.75 -1.14 -1.39; O 2.28 1.16 0.07; O -1.92 -0.98 1.57; O -0.76 2.62 0.11; O 0.72 -1.34 2.31; Sc 0.04 2.24 -1.69; Sc 2.47 -0.33 -1.39; O 1.39 -1.99 -1.59; Sc 2.34 -0.09 1.76; O 1.15 0.72 -2.75; Sc -3.03 -0.48 -0.01; O 1.10 1.27 2.70; Sc -0.67 0.07 3.12; Sc -0.52 -2.75 -1.71; O 3.08 -1.37 0.37; Sc -0.68 -2.87 1.79; Sc 0.07 2.91 2.00; O -1.31 1.56 -2.93; O -1.64 1.89 2.62; O -3.29 1.55 -0.55; O -1.19 -3.74 0.04; Sc -0.56 -0.04 -3.92"}}, "cell 5": {"energy_above_the_free_gas_eV": {"r²SCAN+rVV10": 0.53, "rev-vdW-DF2": 0.6, "PBE0-D3(BJ)": 0.55, "r²SCAN": 0.59}, "r²SCAN+rVV10": {"zero-point_energy_above_the_free_gas's_eV": 0.07, "gas's_wavenumbers_per_cm": [250, 420, 520], "nearest_contacts_Å": "He···Sc 2.14, He···O 2.33, He···Sc 2.33, He···O 2.38, He···O 2.39, He···O 2.50", "gas's_Bader_charge": -0.04, "from_its_centre_to_the_untouched_film's_nearest_atom_Å": 2.1, "film's_largest_move_Å": "O 0.06", "film's_strain_energy_eV": 0.03, "film's_bonds_changed": "none", "film's_atoms_within_4_Å_of_that_centre": "Sc 2.06 -0.41 -0.40; O -1.95 -0.42 -1.19; Sc -2.06 1.08 0.22; O 0.74 -1.97 -1.12; O -0.97 0.88 2.00; O 1.97 1.23 0.93; O 1.63 1.15 -1.54; O -0.79 2.41 -0.53; O 1.66 -1.62 1.31; Sc 0.42 -0.64 2.86; Sc 0.48 2.33 1.81; Sc 0.21 -2.94 0.63; O -0.84 -2.07 2.16; Sc -0.98 -1.98 -2.30; O -1.71 -2.91 -0.44; Sc 0.27 2.36 -2.45; O -3.70 0.01 0.90; Sc 2.78 2.69 -0.37; Sc -3.48 -1.77 -0.29; O 3.17 -0.93 -2.20; O 1.51 1.31 3.44"}}}, "run_times": ["r²SCAN+rVV10 relaxation and vibrations of the free gas, in VASP (1 atoms): 45 s on 16 vCPUs (AMD EPYC).", "single points in r²SCAN+rVV10, then rev-vdW-DF2, then r²SCAN, then PBE0-D3(BJ), in VASP, 16 runs (1 to 106 atoms): 185 to 10,164 s each on 16 vCPUs (AMD EPYC, Intel Xeon).", "r²SCAN+rVV10 relaxation of the film alone, in VASP, 10 runs (105 atoms): 303 to 1,111 s each on 16 vCPUs (AMD EPYC, Intel Xeon).", "the search for sites and paths with the learned potential PET-MAD-S 1.6, 5 runs (106 atoms): 1,085 to 5,079 s each on 16 vCPUs (AMD EPYC, Intel Xeon).", "r²SCAN+rVV10 relaxation of the gas at a site, in VASP, 18 runs (106 atoms): 238 to 825 s each on 16 vCPUs (AMD EPYC, Intel Xeon).", "r²SCAN+rVV10 search for the saddle at a top, in VASP, 30 runs (106 atoms): 547 to 3,270 s each on 16 vCPUs (AMD EPYC, Intel Xeon).", "r²SCAN+rVV10 relaxations from both sides of the highest top, in VASP, 5 runs (106 atoms): 1,566 to 3,731 s each on 16 vCPUs (AMD EPYC).", "single points in r²SCAN+rVV10, in VASP, 10 runs (105 atoms): 402 to 790 s each on 16 vCPUs (AMD EPYC, Intel Xeon).", "r²SCAN+rVV10 vibrations of the gas in the held film, in VASP, 10 runs (106 atoms): 431 to 815 s each on 16 vCPUs (AMD EPYC, Intel Xeon)."]}